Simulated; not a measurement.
{"formula": "NiTe6O13", "space_group": "R-3", "property": "dielectric response", "method": {"name": "r²SCAN+U (U = 2.4 eV on Ni) finite displacements for the vibrations and the Born charges, by forces and Berry phases, and HSE06 perturbation theory for the electronic permittivity, at 0 K, in its magnetic order", "program": "dft", "known_error": "In our tests of this method on magnetic insulators in which HSE06 gave a value, most of them with a U, the electronic permittivity was typically 5% from the measured one (12 crystals, whose mean errors reached 10%), and the static one typically 7% (15, many measured at room temperature, whose mean errors reached 21%)."}, "notes": ["Perturbation theory here doesn't take r²SCAN with spin, so the electronic permittivity is HSE06's, on the same structure.", "The indices and the reflectance, at normal incidence, hold well below the gap and above the vibrations, and the polarisability is by Clausius and Mossotti's relation. A single permittivity is a mean over directions, and the single index and the reflectance follow from the mean electronic permittivity. The principal indices are listed lowest first, and the birefringence is their spread.", "Tensors have x along a and y in the plane of a and b, and a Born tensor is that of the atom at its site's listed position, with a row for each direction of the field. An element's sites are numbered in the structure's order.", "The listed frequencies are harmonic, at Γ and transverse, with each degenerate set given once. Stability away from Γ wasn't calculated.", "The values leave out spin–orbit coupling.", "The remaining notes are on the crystal's structure and ground state.", "In our tests on oxides of divalent Mn or Ni, the gap in r²SCAN with a U was mostly too narrow, by up to 1.8 eV.", "r²SCAN+U can choose the wrong magnetic order, or give one to a crystal that really has none."], "structure": {"cell": {"a": 10.181, "c": 19.047}, "sites": [["Ni", "6c", 0, 0, 0.243], ["Te", "18f", 0.0637, 0.2331, 0.9089], ["Te", "18f", 0.0829, 0.238, 0.4047], ["O", "6c", 0, 0, 0.4127], ["O", "18f", 0.0028, 0.2528, 0.5523], ["O", "18f", 0.0551, 0.1936, 0.8127], ["O", "18f", 0.0554, 0.1833, 0.0698], ["O", "18f", 0.0932, 0.8894, 0.3066]], "relaxed_in": "r²SCAN+U (U = 2.4 eV on Ni)", "starting_structure": "a measured one from the Crystallography Open Database"}, "values": {"static_permittivity": 22.7, "electronic_permittivity": 4.71, "ionic_permittivity": 18.0, "refractive_index": 2.17, "principal_refractive_indices": [2.092, 2.208, 2.208], "birefringence": 0.116, "reflectance_below_the_gap": 0.136, "electronic_polarisability_Å3_per_formula_unit": 37.6, "static_permittivity_tensor": [[28.6, 0, 0], [0, 28.6, 0], [0, 0, 11.1]], "electronic_permittivity_tensor": [[4.88, 0, 0], [0, 4.88, 0], [0, 0, 4.37]], "born_charges_e": [{"site": "Ni", "mean": 2.44, "tensor": [[2.49, 0.03, 0], [-0.03, 2.49, 0], [0, 0, 2.35]]}, {"site": "Te1", "mean": 4.71, "tensor": [[5.7, -0.77, 0.36], [-0.87, 4.87, -2.04], [-0.5, -0.74, 3.55]]}, {"site": "Te2", "mean": 4.46, "tensor": [[3.47, -0.03, 0.65], [0.03, 5.46, -0.82], [0.09, -0.31, 4.43]]}, {"site": "O1", "mean": -2.84, "tensor": [[-3.79, -0.92, 0], [0.92, -3.79, 0], [0, 0, -0.92]]}, {"site": "O2", "mean": -2.41, "tensor": [[-1.44, -0.44, 0.26], [-0.17, -4.18, 0.12], [0.53, 1.03, -1.61]]}, {"site": "O3", "mean": -2.08, "tensor": [[-1.42, -0.16, 0.19], [-0.25, -2.12, 0.84], [0.15, -0.2, -2.69]]}, {"site": "O4", "mean": -2.46, "tensor": [[-4.35, -0.62, -0.07], [-0.88, -1.61, 0.09], [-0.39, 0.3, -1.4]]}, {"site": "O5", "mean": -2.09, "tensor": [[-2.05, 0.99, 0.67], [0.52, -1.46, -0.05], [-0.14, -0.55, -2.76]]}], "infrared_active_frequencies_cm-1": [59, 74, 83, 89, 94, 103, 123, 144, 161, 169, 177, 195, 196, 217, 222, 235, 239, 254, 269, 281, 291, 312, 337, 358, 360, 371, 384, 453, 483, 490, 560, 581, 601, 639, 699, 726, 764, 780], "permittivity_that_each_adds": [0.54, 0.06, 4.56, 0.07, 0.19, 0.57, 0.18, 1.11, 0.0, 1.76, 0.33, 0.08, 0.55, 0.0, 0.14, 2.83, 0.15, 0.15, 0.0, 0.0, 0.58, 2.25, 0.08, 0.12, 0.29, 0.03, 0.01, 0.0, 0.01, 0.02, 0.34, 0.44, 0.24, 0.1, 0.16, 0.01, 0.04, 0.01], "other_optical_frequencies_cm-1": [54, 74, 86, 105, 125, 127, 145, 149, 154, 170, 175, 176, 179, 201, 210, 227, 238, 243, 259, 268, 290, 299, 315, 316, 362, 370, 405, 406, 433, 466, 498, 505, 576, 627, 643, 661, 709, 709, 754, 764], "highest_polar_longitudinal_frequency_cm-1": 788}, "ground_state": {"method": "r²SCAN+U", "program": "dft", "energy_above_hull_meV_per_atom": 7, "magnetic_order": "antiferromagnetic"}, "notes_on_the_results": {"notes": ["Of the 18.0 that the ions add to the mean permittivity, 4.56 comes from the vibration at 83 cm⁻¹ (kinetic energy 70% Te and 27% O), 2.83 from that at 235 cm⁻¹ (88% O and 12% Te) and 2.25 from that at 312 cm⁻¹ (83% O and 15% Te). The lowest vibration that adds 0.1 or more is at 59 cm⁻¹ (89% Te and 11% O), and adds 0.54. The polar vibrations' mean frequency, weighted by what each adds and taken over inverse squares, is 125 cm⁻¹.", "The lowest optical vibration's kinetic energy is 86% Te and 14% O, and the highest one's 92% O.", "The structure's symmetry forbids piezoelectricity.", "For comparison, the crystal was relaxed again and calculated wholly in PBEsol, with a U of 6.2 eV on Ni. Its volume there is 2.7% smaller. Its gap on the k-mesh is then 2.96 eV. That gives a mean electronic permittivity of 5.76 and a static one of 23.6, with the lowest vibration at 54 cm⁻¹. That relaxation, and any run in PBEsol with phonons or Berry phases, count in this record's times, but not in its values."]}, "run_times": {"this_property": ["r²SCAN+U finite-difference Γ-point phonons with their ground state (40 atoms, 3×3×3 k-mesh, spin-polarised): 45 min on 16 vCPUs (AMD EPYC).", "r²SCAN+U single point with Berry-phase polarisation, 41 runs (40 atoms, 3×3×3 k-mesh, spin-polarised): 29 to 92 s each on 16 vCPUs (AMD EPYC), summing to 50 min.", "HSE06 single point (40 atoms, 9 k-points, spin-polarised): 91 s on 16 vCPUs (AMD EPYC).", "HSE06 DFPT permittivity and Born charges with their ground state (40 atoms, 9 k-points, further k-points of its own for the field's response, spin-polarised): 11 min on 32 vCPUs (AMD EPYC).", "PBEsol+U single point, 2 runs (40 atoms, spin-polarised): 17 s (3×3×3 k-mesh) and 39 s (80 k-points) on 16 vCPUs (AMD EPYC).", "PBEsol+U relaxation (40 atoms, 3×3×3 k-mesh, spin-polarised, 9 steps): 44 s on 16 vCPUs (AMD EPYC).", "PBEsol+U single point with band energies, 3 runs (40 atoms, 80 k-points, spin-polarised): from 93 s (bands at 45 k-points) to 1.8 min (bands at 53 k-points) on 16 vCPUs (AMD EPYC), summing to 5.0 min.", "PBEsol+U DFPT Γ-point phonons, permittivity and Born charges with their ground state (40 atoms, 32 k-points, further k-points of its own for the field's response, spin-polarised): 9.3 min on 16 vCPUs (AMD EPYC).", "Together these used 36 vCPU-hours."]}}